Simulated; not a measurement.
{"formula": "CaSn2Sb2", "space_group": "R-3m", "property": "relaxed structure and formation energy", "method": {"name": "r²SCAN+rVV10", "program": "dft"}, "notes": ["A learned potential took the relaxation's first steps, and DFT finished it. No distortion of lower symmetry was looked for, except any that an order of spins or orbitals brings, so the crystal may be unstable against one.", "The values with spin–orbit coupling rest on a further run, with no atom moved. All the others leave it out.", "The hull is built from a list of measured and predicted phases of these elements, in the same method. Most of those were relaxed by a learned potential and then loosely by DFT, which in a few left the potential's cell as it was.", "The states at the Fermi level are averaged over about 0.1 eV.", "The formation energy is relative to fcc Ca, grey Sn and rhombohedral Sb.", "Our list of phases has no other structure of this formula, so none was compared."], "structure": {"cell": {"a": 4.416, "c": 26.991}, "sites": [["Ca", "3a", 0, 0, 0], ["Sn", "6c", 0, 0, 0.2059], ["Sb", "6c", 0, 0, 0.4056]], "relaxed_in": "r²SCAN+rVV10", "before_relaxation": {"source": "a calculated one from the Alexandria database", "space_group": "R-3m", "cell": {"a": 4.467, "c": 27.315}, "sites": [["Ca", "3a", 0, 0, 0], ["Sn", "6c", 0, 0, 0.2065], ["Sb", "6c", 0, 0, 0.405]]}}, "values": {"formation_energy_eV_per_atom": -0.464, "energy_above_hull_meV_per_atom": 0, "cohesive_energy_eV_per_atom": 3.41, "band_gap_eV": 0.0, "states_at_fermi_level_per_eV_per_atom": 0.06, "unenhanced_sommerfeld_coefficient_mJ_per_K2_per_mol_of_atoms": 0.14, "density_g_per_cm3": 5.69, "volume_Å3_per_atom": 30.39, "magnetic_order": "none", "formation_energy_with_spin_orbit_eV_per_atom": -0.462, "band_gap_with_spin_orbit_eV": 0.0, "states_at_fermi_level_with_spin_orbit_per_eV_per_atom": 0.06, "dimensions_of_bonding": 3, "is_polar": false, "nearest_neighbours_Å": {"Sn–Sb": 2.95, "Ca–Sb": 3.21}, "neighbours": {"Ca": "6 Sb at 3.21 Å [octahedron, angles 87 to 93°]", "Sn": "3 Sb at 2.95 Å and 3 Sn at 3.31 Å", "Sb": "3 Sn at 2.95 Å and 3 Ca at 3.21 Å"}, "lowest_mixture_of_other_formulas": [{"formula": "CaSn3Sb4", "space_group": "Pnma", "share_of_atoms": 0.457, "formation_energy_eV_per_atom": -0.302, "structure_is_by_analogy": true}, {"formula": "Ca5Sn2Sb6", "space_group": "Pbam", "share_of_atoms": 0.371, "formation_energy_eV_per_atom": -0.85, "structure_is_by_analogy": true}, {"formula": "Sn", "share_of_atoms": 0.171}], "energy_above_that_mixture_meV_per_atom": -11}, "notes_on_the_results": {"notes": ["The relaxed crystal is itself among the listed phases, one from Alexandria.", "No moments survive from a start with parallel spins.", "It has no gap, as the valence and conduction bands overlap, by at least 0.48 eV.", "With spin–orbit coupling it has no gap, as the valence and conduction bands overlap by at least 0.23 eV. Without it there is none, as they overlap by at least 0.48 eV. The two overlaps come from different k-points, so a change in them needn't all be the coupling's."], "on_the_method": {"known_error": "On compounds with a large volume per atom in our tests, it missed measured formation enthalpies by 0.06 eV per atom and volumes by 1.7% on average. Its competing phases and elements may have used any of our builds. Put on one zero, their energies agreed within 0.13 meV per atom in nine of ten, but about one magnetic run in fifty ended in another state."}}, "run_times": {"relaxation_and_ground_state": ["The learned potential PET-MAD, first guess at the structure, which DFT may not use (5 atoms): 16 s on 4 vCPUs (AMD EPYC).", "r²SCAN+rVV10 single point, 3 runs (5 atoms): from 6 s (50 k-points, spin-polarised) to 13 s (256 k-points, spin-polarised, light settings) on 4 vCPUs (AMD EPYC), summing to 29 s.", "r²SCAN+rVV10 relaxation, 2 runs (5 atoms): 8 s (338 k-points, 7 steps) and 9 s (722 k-points, 4 steps) on 16 vCPUs (AMD EPYC).", "r²SCAN+rVV10 single point with band energies, 2 runs (5 atoms, 392 k-points): 7 s (bands at 156 k-points) and 10 s (bands at 541 k-points) on 16 vCPUs (AMD EPYC).", "r²SCAN+rVV10 single point with band energies (5 atoms, 392 k-points, bands at 15 k-points): 10 s on 4 vCPUs (AMD EPYC).", "r²SCAN+rVV10 single point with density of states (5 atoms, 196 k-points, 1,568-point k-mesh for the density of states): 14 s on 4 vCPUs (AMD EPYC).", "r²SCAN+rVV10+SOC single point with density of states (5 atoms, 196 k-points, 1,568-point k-mesh for the density of states): 20 s on 16 vCPUs (AMD EPYC).", "r²SCAN+rVV10+SOC single point with band energies (5 atoms, 196 k-points, bands at 11 k-points): 7 s on 16 vCPUs (AMD EPYC).", "Together these used 21 vCPU-minutes."]}}